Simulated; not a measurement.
{"formula": "SrLaCuGaO5", "space_group": "Cm", "property": "a calculation that gave no result", "of": {"calculation": "magnetocrystalline anisotropy", "settings": {"functional": "r2SCAN", "self-consistent": false}}, "method": {"name": "magnetocrystalline anisotropy, for the crystal as relaxed in r²SCAN+U (U = 3 eV on Cu)", "program": "dft"}, "notes": ["The remaining notes are on the crystal's structure and ground state.", "In our tests on ten oxides and oxychlorides of divalent Cu, the gap in r²SCAN with a U missed measured ones by 0.4 eV on average, and was from 1.0 too narrow to 0.4 too wide.", "r²SCAN+U can choose the wrong magnetic order, or give one to a crystal that really has none."], "structure": {"cell": {"a": 7.701, "b": 16.458, "c": 5.346, "beta": 133.8}, "sites": [["Sr", "4b", 0, 0.14, 0], ["La", "4b", 0.0351, 0.3531, 0.0371], ["Cu", "4b", 0.0188, 0.2498, 0.5179], ["Ga", "2a", 0.0753, 0, 0.6149], ["Ga", "2a", 0.4418, 0, 0.4736], ["O", "2a", 0.1347, 0, 0.0204], ["O", "2a", 0.3875, 0, 0.7757], ["O", "4b", 0.0619, 0.3998, 0.5237], ["O", "4b", 0.2661, 0.2449, 0.0166], ["O", "4b", 0.2705, 0.2433, 0.5211], ["O", "4b", 0.4429, 0.4015, 0.4142]], "relaxed_in": "r²SCAN+U (U = 3 eV on Cu)", "starting_structure": "a calculated one from the Alexandria database"}, "ground_state": {"method": "r²SCAN+U", "program": "dft", "energy_above_hull_meV_per_atom": 9, "magnetic_order": "antiferromagnetic"}, "notes_on_the_results": {"notes": ["The anisotropy is not settled, since second variation couldn't be solved, and self-consistent runs alone aren't made for an order of so low a symmetry. The finest k-mesh has 75 points, with a smearing of 0.05 eV.", "The remaining notes are on the crystal's structure and ground state.", "Another structure of this formula, one from the Materials Project in space group Cc, lies 6 meV per atom below the crystal."]}, "run_times": {"this_calculation": ["r²SCAN single point with force-theorem magnetic anisotropy, stopped by an error (18 atoms, 40 k-points, spin-polarised): 51 s on 16 vCPUs (AMD EPYC).", "r²SCAN single point, 2 runs (18 atoms, spin-polarised): 33 s (40 k-points) and 49 s (75 k-points) on 16 vCPUs (AMD EPYC).", "pymatgen, Ewald sums of magnetic dipoles: 1 s on 4 vCPUs (AMD EPYC).", "Together these used 36 vCPU-minutes."]}}